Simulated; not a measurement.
{"formula": "Ca2InSi", "space_group": "P2_1/m", "property": "relaxed structure and formation energy", "method": {"name": "r²SCAN", "program": "dft", "known_error": "On alloys and other crystals with few anions or none in our tests, it missed measured formation enthalpies by 0.05 eV per atom and volumes by 1.5% on average. Its competing phases and elements may have used any of our builds. Put on one zero, their energies agreed within 0.13 meV per atom in nine of ten, but about one magnetic run in fifty ended in another state."}, "notes": ["A learned potential took the relaxation's first steps, and DFT finished it. No distortion of lower symmetry was looked for, except any that an order of spins or orbitals brings, so the crystal may be unstable against one.", "The hull is built from a list of measured and predicted phases of these elements, in the same method. Most of those were relaxed by a learned potential and then loosely by DFT, which in a few left the potential's cell as it was.", "The states at the Fermi level are averaged over about 0.1 eV.", "A label such as Ca1 counts that element's sites, in the structure's order.", "The formation energy is relative to fcc Ca, tetragonal In and diamond Si."], "values": {"formation_energy_eV_per_atom": -0.544, "energy_above_hull_meV_per_atom": 54, "cohesive_energy_eV_per_atom": 3.35, "band_gap_eV": 0.0, "states_at_fermi_level_per_eV_per_atom": 0.38, "unenhanced_sommerfeld_coefficient_mJ_per_K2_per_mol_of_atoms": 0.9, "density_g_per_cm3": 3.36, "volume_Å3_per_atom": 27.52, "magnetic_order": "none", "dimensions_of_bonding": 3, "is_polar": false, "nearest_neighbours_Å": {"In–Si": 2.71, "Ca–Si": 3.15}, "neighbours": {"Ca1": "3 Si (2 at 3.15 and 1 at 3.34 Å), 4 In (1 at 3.24, 1 at 3.28 and 2 at 3.29 Å) and 4 Ca (2 at 3.75 and 2 at 3.98 Å)", "Ca2": "4 Si (2 at 3.15, 1 at 3.25 and 1 at 3.38 Å), 3 In (2 at 3.26 and 1 at 3.29 Å) and 6 Ca (2 at 3.85, 2 at 3.89 and 2 at 3.98 Å)", "In": "2 Si at 2.71 Å (104° apart) and 7 Ca at 3.24 to 3.29 Å", "Si": "2 In at 2.71 Å (104° apart) and 7 Ca at 3.15 to 3.38 Å"}, "lowest_mixture_of_other_formulas": [{"formula": "CaIn", "space_group": "I4/mmm", "share_of_atoms": 0.5, "formation_energy_eV_per_atom": -0.586, "structure_is_from": "the Materials Project"}, {"formula": "CaSi", "space_group": "Cmcm", "share_of_atoms": 0.5, "formation_energy_eV_per_atom": -0.609, "structure_is_from": "the Materials Project"}], "energy_above_that_mixture_meV_per_atom": 54}, "structure": {"cell": {"a": 6.112, "b": 4.271, "c": 8.841, "beta": 107.46}, "sites": [["Ca", "2e", 0.1915, 0.25, 0.4199], ["Ca", "2e", 0.7254, 0.25, 0.9387], ["In", "2e", 0.6302, 0.25, 0.2859], ["Si", "2e", 0.1477, 0.25, 0.7871]], "relaxed_in": "r²SCAN", "before_relaxation": {"source": "a guess, made by putting other elements into a known structure and scaling its cell", "space_group": "P2_1/m", "cell": {"a": 6.142, "b": 4.226, "c": 8.878, "beta": 107.87}, "sites": [["Ca", "2e", 0.1946, 0.25, 0.4204], ["Ca", "2e", 0.7219, 0.25, 0.9392], ["In", "2e", 0.6355, 0.25, 0.2855], ["Si", "2e", 0.148, 0.25, 0.7856]]}}, "notes_on_the_results": {"notes": ["Another structure of this formula, one built by analogy with a form of Ca₂GaSi, in space group Amm2, lies 11 meV per atom below the crystal. That structure has a formation energy of −0.555 eV per atom and 27.4 Å³ per atom, and is listed with 4 atoms in its primitive cell. On its own mesh of k-points, that structure's gap is zero in r²SCAN.", "No lower state came from starting with parallel or opposed spins."]}, "run_times": {"relaxation_and_ground_state": ["The learned potential PET-MAD, first guess at the structure, which DFT may not use (8 atoms): 12 s on 4 vCPUs (AMD EPYC).", "r²SCAN single point, 8 runs (8 atoms): from 9 s (144 k-points, light settings) to 34 s (150 k-points, spin-polarised, light settings) on 4 vCPUs (AMD EPYC), summing to 2.5 min.", "r²SCAN single point, 3 runs: from 9 s (8 atoms, 384 k-points) to 13 s (16 atoms, 72 k-points, spin-polarised, light settings) on 16 vCPUs (AMD EPYC), summing to 35 s.", "r²SCAN relaxation (8 atoms, 168 k-points, 6 steps): 11 s on 16 vCPUs (AMD EPYC).", "r²SCAN single point with band energies (8 atoms, 240 k-points, bands at 306 k-points): 10 s on 16 vCPUs (AMD EPYC).", "Together these used 26 vCPU-minutes."]}}